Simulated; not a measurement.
{"material": "amorphous Ge₂₆Sn₁₀Se₆₄", "nominal_atomic_percent": {"Ge": 26.0, "Se": 64.0, "Sn": 10.0}, "how_its_cells_were_made": "A learned potential (a NEP) cooled 6 melts of about 100 atoms (starting temperature 1200 K) at 0.7 K/ps, under 0.3 GPa, and another, PET-MAD, annealed them. VASP, in r²SCAN+rVV10 without spin, then relaxed each glass's atoms and volume at 0 K. The melts were cooled under a load, which was chosen to bring six trial glasses near their measured densities. So fast a quench leaves more disorder than a real glass has, and the composition may really crystallise or unmix.", "cell": "Number 1 of 6. One cell's values scatter about the glass's.", "atoms_in_the_cell": {"Ge": 26, "Se": 64, "Sn": 10}, "structure": {"method": "A learned potential's quench, last relaxed in r²SCAN+rVV10 by our DFT code.", "cubic_cell_side_angstrom": 14.378, "positions_angstrom": {"Ge": [[8.79, 7.13, 4.87], [2.87, 7.07, 9.19], [10.38, 1.31, 7.48], [6.71, 9.37, 3.15], [12.23, 10.72, 10.41], [13.57, 4.31, 12.43], [10.28, 4.88, 7.07], [5.25, 12.45, 2.59], [3.66, 12.77, 12.44], [3.67, 3.56, 9.04], [14.21, 13.57, 1.79], [4.31, 5.64, 1.55], [5.25, 0.99, 3.56], [0.27, 2.96, 9.82], [8.56, 9.89, 10.06], [7.31, 3.07, 8.59], [13.23, 2.99, 1.49], [5.16, 9.94, 9.31], [6.69, 6.93, 0.15], [1.27, 11.04, 0.81], [10.33, 9.9, 3.16], [12.45, 0.84, 4.46], [1.96, 0.06, 9.4], [10.03, 5.29, 13.23], [1.67, 4.61, 2.73], [1.34, 7.76, 6.53]], "Se": [[4.5, 10.3, 3.23], [14.06, 0.76, 9.34], [1.59, 3.71, 7.91], [12.68, 4.23, 10.21], [1.29, 3.29, 11.96], [14.05, 5.21, 1.63], [9.17, 0.55, 14.13], [3.88, 2.23, 5.02], [6.47, 7.61, 4.69], [8.35, 10.82, 4.21], [1.33, 12.18, 2.97], [5.33, 11.99, 10.57], [0.51, 7.38, 8.74], [12.06, 10.4, 4.72], [14.33, 6.71, 4.92], [14.07, 9.83, 11.56], [12.14, 3.05, 3.62], [3.85, 5.41, 10.55], [1.41, 10.0, 5.72], [6.8, 12.31, 0.81], [12.92, 11.66, 8.43], [12.05, 13.81, 2.6], [11.86, 3.13, 6.98], [9.56, 4.41, 1.11], [3.42, 8.91, 10.58], [8.12, 1.64, 6.88], [3.22, 10.73, 13.92], [4.36, 7.07, 14.05], [6.62, 5.29, 1.88], [7.98, 6.58, 12.63], [6.91, 8.32, 9.43], [4.89, 10.56, 7.09], [8.78, 4.78, 5.24], [0.35, 8.91, 1.4], [14.11, 12.51, 14.1], [13.31, 6.67, 12.76], [2.49, 13.35, 7.44], [11.67, 6.75, 0.06], [3.73, 1.49, 10.25], [8.73, 11.75, 8.65], [10.22, 7.52, 3.0], [10.58, 11.19, 1.19], [10.95, 14.04, 5.88], [12.27, 2.7, 13.73], [11.23, 12.21, 11.99], [10.68, 8.8, 10.2], [9.52, 8.18, 6.87], [3.17, 3.6, 1.16], [7.48, 9.02, 0.95], [6.96, 2.46, 10.8], [2.98, 6.45, 3.36], [3.56, 6.96, 6.92], [0.82, 1.44, 1.53], [11.48, 6.9, 6.96], [10.71, 0.68, 9.7], [3.96, 14.32, 1.86], [7.36, 2.03, 3.26], [1.56, 12.86, 11.15], [7.92, 10.58, 12.26], [0.18, 0.56, 5.49], [5.77, 2.4, 13.8], [6.03, 13.38, 4.65], [5.42, 3.92, 7.44], [8.99, 4.76, 9.11]], "Sn": [[9.68, 2.81, 11.23], [1.01, 10.7, 9.24], [7.85, 2.57, 0.79], [1.48, 2.27, 4.09], [5.16, 13.12, 7.88], [8.9, 13.29, 2.18], [6.63, 14.32, 13.02], [8.83, 13.09, 10.94], [14.15, 9.15, 3.92], [10.37, 9.72, 13.14]]}}, "density": {"method": "The volume that VASP's r²SCAN+rVV10 gave after the learned potential's quench.", "known_error": "It was about 4% under the measured density in 32 chalcogenide glasses and films.", "g_per_cm3": 4.54}, "thermal_conductivity": {"method": "Calculated by the harmonic theory of Allen and Feldman, in r²SCAN+rVV10 without spin, by our plane-wave PAW DFT code. That relaxed the cell's atoms again at its volume, to 0.003 eV/Å, and found its force constants by perturbation theory, at 300 eV and Γ. They were interpolated to 4×4×4 wavevectors, with the long-ranged forces of the Born charges. A mode's diffusivity sums its couplings to the others by the heat flux, and we gave that sum's delta function a Gaussian's standard deviation of 0.39 meV, which is four spacings of the lower half of the modes. The modes have Bose–Einstein statistics, and the structure is frozen at every temperature. Anharmonicity, the long free paths of sound waves, any electrons' heat and a film's interfaces are left out.", "known_error": "It usually reads low, and it failed its check on changes. For about 35 chalcogenide glasses and films at room temperature, it gave a median of about 0.75 of the measured value, and 0.6 to 1.15 for eight in ten. Most bulk selenides read about 0.7, as did Ge₂Sb₂Te₅, the best-measured film, while one laboratory's films and two Te-rich glasses mostly read high. It followed the changes among bulk Ge–Ga–Se glasses, but among like tellurides it did worse than assuming none. Other temperatures are unchecked, and many such glasses soften or crystallise below 600 K.", "at_300_k_w_per_m_k": 0.15, "along_x_y_and_z_at_300_k_w_per_m_k": [0.175, 0.151, 0.125], "by_temperature_w_per_m_k": {"100 K": 0.133, "150 K": 0.142, "200 K": 0.147, "250 K": 0.149, "300 K": 0.15, "400 K": 0.151, "500 K": 0.152, "600 K": 0.152}}, "dielectric_response": {"method": "Perturbation theory in r²SCAN+rVV10 by our DFT code, on one shifted k-point, with the ions' part from the harmonic modes at Γ. One soft mode can dominate that part in a cell.", "known_error": "These weren't checked against measurements, and defect levels in a quenched cell's gap can inflate them. In 99 chalcogenide cells the electronic constant was a median 6% above that of a method in VASP, and the static one 9%. In this cell, the program warned that the k-points may be too few for this response.", "electronic_dielectric_constant": 7.58, "static_dielectric_constant": 12.8, "mean_born_charges_e": {"Ge": 2.4, "Se": -1.4, "Sn": 2.75}}, "run_times": ["r²SCAN+rVV10 relaxation, perturbation theory with a field and Allen–Feldman sums in our DFT code (100 atoms): 1,406 s on 16 vCPUs (AMD EPYC)."]}